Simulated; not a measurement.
{"formula": "AcTiTaO6", "space_group": "C2", "property": "spin–orbit splittings at the band edges", "method": {"name": "r²SCAN with spin–orbit coupling", "program": "dft", "known_error": "In our tests on 11 semiconductors with no atom heavier than tellurium, r²SCAN's split-off energies were typically 5% under the measured ones (in Carrier and Wei, arXiv:cond-mat/0403409), while its gaps are usually too narrow, and its spin splittings have had only one test against measurement (Sakano et al., arXiv:1205.3005)."}, "notes": ["The bands, and so the gap, were made self-consistent with spin–orbit coupling, with no atom moved.", "Coordinates of k are in the reciprocal axes of the conventional cell.", "The remaining notes are on the crystal's structure and ground state.", "In a wide-gap oxide of Ti, V, Nb, Ta, Mo or W, the gap in r²SCAN is typically 0 to 15% below the measured edge of absorption, by our tests."], "values": {"r²SCAN_gap_without_the_coupling_eV": 3.94, "r²SCAN_gap_with_the_coupling_eV": 3.88, "valence_top_at": "near k = (0.92, 0, −0.27)", "conduction_bottom_at": "near k = (0.47, 0.49, −0.49)", "valence_spin_splitting_meV": 47, "conduction_spin_splitting_meV": 1, "conduction_spin_splitting_coefficient_α_eV_Å": "under 0.05"}, "structure": {"cell": {"a": 11.64, "b": 8.947, "c": 5.287, "beta": 115.1}, "sites": [["Ac", "2a", 0, 0, 0], ["Ac", "2b", 0, 0.4078, 0.5], ["Ti", "4c", 0.2414, 0.621, 0.2083], ["Ta", "4c", 0.2384, 0.7861, 0.7047], ["O", "4c", 0.1414, 0.1666, 0.4003], ["O", "4c", 0.1416, 0.2417, 0.8987], ["O", "4c", 0.1437, 0.9488, 0.7642], ["O", "4c", 0.1466, 0.778, 0.2948], ["O", "4c", 0.1471, 0.6272, 0.8001], ["O", "4c", 0.1483, 0.4626, 0.2699]], "relaxed_in": "r²SCAN", "starting_structure": "a guess, made by putting other elements into another crystal's structure, and relaxing or resizing it with learned potentials"}, "ground_state": {"method": "r²SCAN", "program": "dft", "energy_above_hull_meV_per_atom": 0, "magnetic_order": "none"}, "notes_on_the_results": {"notes": ["Without the coupling, neither edge is a threefold level that lies clear of the other bands, so no split-off energy is given.", "Spins at the valence edge: the band's two branches lie 47 meV apart, with their spins roughly along [1 0 −3]. The edge is a valley away from the k-points at which time reversal makes them meet, so it has no linear coefficient. Of such points the band comes nearest to the edge at Γ, 6.1 meV lower, near which its branches part by 2αk, with α of 0.10 eV Å along [0 1 0], under 0.05 roughly along [1 0 3], and next to nothing at right angles to both.", "Spins at the conduction edge: the band's two branches lie 1.3 meV apart. The edge lies 0.019 Å⁻¹ from the zone-boundary point k = (0.5, 0.5, −0.5), where time reversal makes them meet, and under 1 meV lower than the band there. Near that point they have no splitting that is linear in k, or one with a coefficient under 0.05 eV Å. The fit gives about 0.041, which is too small to be resolved here."]}, "run_times": {"this_property": ["r²SCAN+SOC single point with band energies (18 atoms, 36 k-points, with a search for the band edges over many further k-points): 9.0 min on 16 vCPUs (AMD EPYC)."]}}